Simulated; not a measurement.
{"formula": "YSc3(BO3)4", "space_group": "R32", "property": "relaxed structure and formation energy", "method": {"name": "r²SCAN", "program": "dft", "known_error": "On oxides and halides in our tests, it missed measured formation enthalpies by 0.07 eV per atom and volumes by 1% on average. Its competing phases and elements may have used any of our builds. Put on one zero, their energies agreed within 0.13 meV per atom in nine of ten, but about one magnetic run in fifty ended in another state."}, "notes": ["A learned potential took the relaxation's first steps, and DFT finished it. No distortion of lower symmetry was looked for, except any that an order of spins or orbitals brings, so the crystal may be unstable against one.", "The hull is built from a list of measured and predicted phases of these elements, in the same method. Most of those were relaxed by a learned potential and then loosely by DFT, which in a few left the potential's cell as it was.", "In our tests the cohesive energies of 22 transition metals missed by 0.4 eV per atom on average, and a compound carries its elements' errors in proportion.", "A label such as B1 counts that element's sites, in the structure's order.", "The gap in r²SCAN is typically 20 to 30% too narrow, by our tests."], "structure": {"cell": {"a": 9.745, "c": 7.873}, "sites": [["Y", "3a", 0, 0, 0], ["Sc", "9d", 0.5451, 0, 0], ["B", "3b", 0, 0, 0.5], ["B", "9e", 0.4544, 0, 0.5], ["O", "9e", 0.5948, 0, 0.5], ["O", "9e", 0.8593, 0, 0.5], ["O", "18f", 0.0166, 0.2054, 0.1755]], "relaxed_in": "r²SCAN", "before_relaxation": {"source": "a calculated one from the Alexandria database", "space_group": "R32", "cell": {"a": 9.821, "c": 7.957}, "sites": [["Y", "3a", 0, 0, 0], ["Sc", "9d", 0.5449, 0, 0], ["B", "3b", 0, 0, 0.5], ["B", "9e", 0.4547, 0, 0.5], ["O", "9e", 0.5952, 0, 0.5], ["O", "9e", 0.8594, 0, 0.5], ["O", "18f", 0.0162, 0.2051, 0.1756]]}}, "values": {"formation_energy_eV_per_atom": -3.281, "energy_above_hull_meV_per_atom": 18, "cohesive_energy_eV_per_atom": 7.03, "band_gap_eV": 5.13, "gap_is_direct": false, "least_direct_gap_eV": 5.32, "density_g_per_cm3": 3.53, "volume_Å3_per_atom": 10.79, "magnetic_order": "none", "dimensions_of_bonding": 3, "is_polar": false, "nearest_neighbours_Å": {"B–O": 1.37, "Sc–O": 2.08, "Y–O": 2.37}, "neighbours": {"Y": "6 O at 2.37 Å [distorted YO₆ trigonal prism]", "Sc": "6 O (2 at 2.08, 2 at 2.10 and 2 at 2.11 Å) [ScO₆ octahedron, angles 75 to 104°]", "B1 and B2": "3 O at 1.37 to 1.38 Å", "O1 and O2": "1 B at 1.37 Å and 2 Sc at 2.10 to 2.11 Å", "O3": "1 B at 1.38 Å, 1 Sc at 2.08 Å (B–O–Sc 128°) and 1 Y at 2.37 Å"}, "shortest_distances_of_other_pairs_Å": {"Sc–Sc": 3.33, "Y–Sc": 3.87}, "lowest_mixture_of_other_formulas": [{"formula": "ScBO3", "space_group": "R-3c", "share_of_atoms": 0.75, "formation_energy_eV_per_atom": -3.273, "structure_is_from": "the Materials Project"}, {"formula": "YBO3", "space_group": "Cmcm", "share_of_atoms": 0.25, "formation_energy_eV_per_atom": -3.377, "structure_is_from": "the Materials Project"}], "energy_above_that_mixture_meV_per_atom": 18}, "notes_on_the_results": {"notes": ["Through its 6 O, Y shares corners with 6 Sc and 6 B. Through its 6 O, Sc shares edges with 2 Sc, and corners with 2 Y and 6 B. Through its 3 O, B1 shares corners with 6 Sc. Through its 3 O, B2 shares corners with 2 Y and 4 Sc.", "The formation energy is relative to hcp Y (ferromagnetic in r²SCAN, unlike the real metal; the moments lower that metal by about 40 meV per Y atom), hcp Sc (ferromagnetic in r²SCAN, unlike the real metal; the moments lower that metal by about 40 meV per Sc atom), α-rhombohedral B and O₂ molecules.", "Another structure of this formula, one built by analogy with a form of TbSc₃B₄O₁₂, in space group P-1, lies 4 meV per atom below the crystal, which counts as a tie, and its volume is about 3% smaller.", "The relaxed crystal is itself among the listed phases, one built by analogy with a form of CeSc₃B₄O₁₂.", "No moments survive from a start with parallel spins.", "The band gap is indirect, from Γ to a point near k = (0, 1, 0.09). The least direct gap lies at a point near k = (0.27, 0.2, 0.03). Here k is in the reciprocal axes of the conventional cell."]}, "run_times": {"relaxation_and_ground_state": ["The learned potential PET-MAD, first guess at the structure, which DFT may not use (20 atoms): 12 s on 4 vCPUs (AMD EPYC).", "r²SCAN single point, 2 runs (20 atoms): 20 s (176 k-points) and 22 s (54 k-points, spin-polarised) on 4 vCPUs (AMD EPYC).", "r²SCAN relaxation (20 atoms, 54 k-points, 5 steps): 20 s on 4 vCPUs (AMD EPYC).", "r²SCAN single point with band energies (20 atoms, 54 k-points, bands at 57 k-points): 10 s on 16 vCPUs (AMD EPYC).", "r²SCAN single point with band energies (20 atoms, 54 k-points, bands at 24 k-points): 21 s on 4 vCPUs (AMD EPYC).", "Together these used 9.0 vCPU-minutes."]}}